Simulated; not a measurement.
{"formula": "SrIrO4", "space_group": "C2/c", "property": "dielectric response", "method": {"name": "PBEsol+U (U = 2.5 eV on Ir) perturbation theory, at 0 K, in its magnetic order", "program": "dft", "known_error": "In our tests of PBEsol on magnetic insulators, nearly all with a U, the electronic permittivity was typically 17% above the measured one (17 crystals, whose mean errors ran from 5 to 40%), and the static one typically 15% off, mostly too high, and at worst by about 43% (19, many measured at room temperature), but no tested crystal had a moment on a 4d or 5d metal."}, "notes": ["The indices and the reflectance, at normal incidence, hold well below the gap and above the vibrations, and the polarisability is by Clausius and Mossotti's relation. A single permittivity is a mean over directions, and the single index and the reflectance follow from the mean electronic permittivity. The principal indices are listed lowest first, and the birefringence is their spread.", "Tensors have x along a and y in the plane of a and b, and a Born tensor is that of the atom at its site's listed position, with a row for each direction of the field. An element's sites are numbered in the structure's order.", "The listed frequencies are harmonic, at Γ and transverse, with each degenerate set given once. Stability away from Γ wasn't calculated.", "The values leave out spin–orbit coupling.", "The remaining notes are on the crystal's structure and ground state.", "The magnetic orders were compared without spin–orbit coupling, which is strong on Ir, and can change which is lowest.", "r²SCAN can choose the wrong magnetic order, or give one to a crystal that really has none."], "caution": "Some of these results are doubtful; see the notes after them.", "values": {"static_permittivity": 16.9, "electronic_permittivity": 9.21, "ionic_permittivity": 7.67, "refractive_index": 3.03, "principal_refractive_indices": [2.355, 3.053, 3.571], "birefringence": 1.216, "reflectance_below_the_gap": 0.254, "electronic_polarisability_Å3_per_formula_unit": 15.6, "static_permittivity_tensor": [[11.5, 0, -1.0], [0, 15.8, 0], [-1.0, 0, 23.4]], "electronic_permittivity_tensor": [[5.7, 0, -1.02], [0, 9.32, 0], [-1.02, 0, 12.6]], "born_charges_e": [{"site": "Sr", "mean": 2.92, "tensor": [[3.04, 0, -0.3], [0, 3.34, 0], [-0.02, 0, 2.4]]}, {"site": "Ir", "mean": 4.65, "tensor": [[3.25, 0, -0.21], [0, 4.11, 0], [-0.55, 0, 6.58]]}, {"site": "O1", "mean": -1.95, "tensor": [[-1.4, 0.58, -0.33], [0.3, -1.33, -0.48], [-0.31, -1.35, -3.12]]}, {"site": "O2", "mean": -1.84, "tensor": [[-1.75, 0.83, 0.59], [0.93, -2.39, -0.58], [0.6, -0.35, -1.37]]}], "infrared_active_frequencies_cm-1": [84, 108, 147, 201, 217, 225, 306, 336, 371, 485, 520, 545, 636, 665, 700], "permittivity_that_each_adds": [0.87, 1.81, 1.31, 0.14, 0.45, 0.37, 0.62, 0.05, 0.29, 0.27, 0.03, 0.85, 0.12, 0.26, 0.23], "other_optical_frequencies_cm-1": [63, 113, 123, 126, 189, 208, 217, 245, 293, 302, 311, 379, 527, 567, 599, 621, 678, 755], "highest_polar_longitudinal_frequency_cm-1": 731}, "structure": {"cell": {"a": 5.437, "b": 13.101, "c": 5.071, "beta": 91.57}, "sites": [["Sr", "4e", 0, 0.1659, 0.25], ["Ir", "4e", 0, 0.4326, 0.25], ["O", "8f", 0.1864, 0.4551, 0.5762], ["O", "8f", 0.2239, 0.3346, 0.1533]], "relaxed_in": "r²SCAN", "starting_structure": "a calculated one from the Alexandria database"}, "ground_state": {"method": "r²SCAN", "program": "dft", "energy_above_hull_meV_per_atom": 21, "magnetic_order": "antiferromagnetic"}, "notes_on_the_results": {"notes": ["Perturbation theory here doesn't take r²SCAN with spin, so the crystal was relaxed again in PBEsol+U, with a U of 2.5 eV on Ir. These results are for that crystal, and the structure that is given is the one from which it began. The new cell is 1.4% smaller, and its gap on the k-mesh is 0.51 eV.", "Of the 7.67 that the ions add to the mean permittivity, 1.81 comes from the vibration at 108 cm⁻¹ (kinetic energy 64% Sr, 22% O and 13% Ir), 1.31 from that at 147 cm⁻¹ (73% Sr and 19% Ir) and 0.87 from that at 84 cm⁻¹ (60% Sr, 21% O and 19% Ir). The polar vibrations' mean frequency, weighted by what each adds and taken over inverse squares, is 143 cm⁻¹.", "The lowest optical vibration's kinetic energy is 39% Ir, 32% O and 29% Sr, and the highest one's 96% O.", "With so narrow a gap the electronic permittivity can be far off.", "The structure's symmetry forbids piezoelectricity.", "A separate calculation in HSE06, on the structure that is given, gave a mean electronic permittivity of 4.96. HSE06 was usually the nearer to measurement in our tests on magnets, so this record's electronic permittivity and indices may be too high by more than its known error says. But with so narrow a gap HSE06's can be far off too.", "The remaining notes are on the crystal's structure and ground state.", "Another structure of this formula, one built by analogy with a form of SrUO₄, in space group Pbcm, lies 9 meV per atom below the crystal.", "Without a U, the gap in r²SCAN of a compound with moments on an open d shell can be several times too narrow."]}, "run_times": {"this_property": ["PBEsol+U single point, 2 runs (12 atoms, spin-polarised): 10 s (60 k-points) and 21 s (200 k-points) on 4 vCPUs (AMD EPYC).", "PBEsol+U single point (12 atoms, 256 k-points, spin-polarised): 37 s on 16 vCPUs (Intel Xeon).", "PBEsol+U relaxation (12 atoms, 108 k-points, spin-polarised, 8 steps): 32 s on 16 vCPUs (AMD EPYC).", "PBEsol+U single point with band energies (12 atoms, 200 k-points, bands at 235 k-points, spin-polarised): 62 s on 16 vCPUs (Intel Xeon).", "PBEsol+U single point with band energies (12 atoms, 200 k-points, bands at 5 k-points, spin-polarised): 27 s on 4 vCPUs (AMD EPYC).", "PBEsol+U DFPT Γ-point phonons, permittivity and Born charges with their ground state (12 atoms, 200 k-points, 800-point k-mesh for the field's response in a reduced basis, spin-polarised): 37 min on 16 vCPUs (Intel Xeon).", "Together these used 11 vCPU-hours."]}}